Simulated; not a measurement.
{"formula": "Y2ZrPd9", "space_group": "P4/mmm", "property": "Bader charges", "method": {"name": "r²SCAN, with Bader's analysis of the density", "program": "our DFT code", "known_error": "In our tests on over 100 crystals, our DFT code's and VASP's mean charges of an element differed by 0.01 e in the median, and by about 0.3 e at most, in perchlorates, where our DFT code's match a calculation with all the electrons."}, "notes": ["Sites are numbered by element in the order of the structure's list, and are given only where an element's atoms differ by 0.05 e or more.", "A Bader charge is not an oxidation state: in a salt it's usually smaller, and in an alloy it also counts how the atoms share the space.", "Our own script averages the atoms' charges, and gives any maximum of the density on a bond between two like atoms of a non-metal or metalloid to those atoms.", "Electrons between the atoms, as in an electride, count as an atom's unless the density has a maximum there."], "values": {"mean_charges_e": {"Y": 1.73, "Zr": 1.82, "Pd": -0.59}, "charges_of_unlike_sites_e": {"Pd1": -0.53, "Pd2": -0.59, "Pd3": -0.61, "Pd4": -0.58}, "mean_basin_volumes_Å3": {"Y": 13.2, "Zr": 12.5, "Pd": 18.0}}, "structure": {"cell": {"a": 4.06, "c": 12.19}, "sites": [["Y", "2g", 0, 0, 0.3325], ["Zr", "1a", 0, 0, 0], ["Pd", "1c", 0.5, 0.5, 0], ["Pd", "2e", 0, 0.5, 0.5], ["Pd", "2h", 0.5, 0.5, 0.3293], ["Pd", "4i", 0, 0.5, 0.1586]], "relaxed_in": "r²SCAN", "starting_structure": "a calculated one from the Alexandria database"}, "ground_state": {"method": "r²SCAN", "program": "our DFT code", "energy_above_hull_meV_per_atom": 0, "magnetic_order": "none"}, "run_times": {"this_property": ["Our DFT code, r²SCAN single point with Bader charges (12 atoms, 432 k-points): 33 s on 4 vCPUs (AMD EPYC)."]}}